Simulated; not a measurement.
{"formula": "Ta3N5", "space_group": "Cmcm", "property": "a dopant's or impurity's charge states, levels and formation energy", "of": {"defect": "Br on N's site", "site": ["N", "8f", 0, 0.047, 0.1187]}, "series": ["Guests on N's site in Ta3N5 (Cmcm)", "Br on N's site in different crystals"], "results": {"r²SCAN": {"method": {"name": "r²SCAN supercell at one k-point, searched from several starting structures in PBEsol, corrected for its size, and set against HSE06's band edges, with the energies of the states that are stable or nearly so from a larger supercell of 160 atoms", "program": "VASP 6.6.1 for the supercells and the alignment of the band edges, and our DFT code for the host's permittivities, gap in HSE06 and competing phases, with our own scripts for the search, the relaxations and the size correction", "known_error": "As it's run here, against 16 measured levels of s and p elements on a site (12 in Si or Ge), this method was 0.09 eV off on average, or 7% of the gap (34% at worst), where guessing mid-gap is 31% off. That passed our mark. It gave no value for 2 more. The tests of the method as it's run here weren't blind: the calculation, and our rules for which values count, were refined after results on those cases had been seen, though nothing was fitted to them. Formation energies were checked only for 8 interstitial 3d metals in Si, and were 0.43 eV (16%) from measured ones on average, and mostly too low.", "formation_energies": "They are VASP's, all lowered by 0.19 eV, which is our DFT code's difference from it on single points at a charge of +2, each with its own elements. That is because VASP's PAW files here are lighter."}, "values": {"host_band_gap_in_HSE06_eV": 2.27, "stable_charges": [2, 1, 0], "further_charges_may_be_stable": true, "transition_levels": [{"charges": "+2/+1", "rests_on": "a hydrogen-like model with r²SCAN's band mass", "above_valence_band_eV": 2.26, "below_conduction_band_eV": 0.01, "kind": "shallow donor"}, {"charges": "+1/0", "rests_on": "a hydrogen-like model with r²SCAN's band mass", "above_valence_band_eV": 2.27, "below_conduction_band_eV": 0.0, "kind": "shallow donor"}], "formation_energy_with_fermi_level_at_valence_band_top_eV": {"+2": -1.0, "+1": 1.25, "0": 3.52}, "formation_energy_with_fermi_level_in_mid_gap_eV": 1.27, "growth_for_these_energies": {"chemical_potentials_from_elements_at_0_K_eV": {"Br": -1.08, "N": -0.98}, "in_equilibrium_with": ["Br₂ gas at 1000 K and 1 bar", "solid Ta₃N₄ (structure from our own calculations)"]}}, "bader_charges": {"method": "Bader's partition of r²SCAN's density in our DFT code, on VASP's structures and spins, in units of e. They are usually much smaller than formal charges.", "by_the_cell's_charge": {"+2": {"guest": -0.57, "atom_that_it_replaces": -1.56, "nearest_neighbours": [{"element": "Ta", "count": 3, "mean_charge": 2.64, "in_the_perfect_crystal": 2.71}, {"element": "N", "count": 7, "mean_charge": -1.61, "in_the_perfect_crystal": -1.62}]}}}, "second_code": {"method": "Our DFT code repeated the stable states in r²SCAN as single points on VASP's structures and spins, with its own PAW files and its own energies of the elements. It then searched each for a lower electronic state, with the spin free and the atoms held. The structures, the band edges, any change in a larger supercell and any hydrogen-like estimate are taken from the first calculation, so those aren't checked.", "formation_energy_from_the_elements_in_mid_gap": {"dft_eV": 1.17, "difference_as_percent": -14.2}, "search_by_charge": {"+2": "It found no state more than 0.05 eV lower."}}}, "HSE06": {"method": {"name": "HSE06 supercell at one k-point, with the atoms relaxed from where r²SCAN left them after a search in PBEsol, and corrected for its size, with r²SCAN's changes of energy in a larger supercell of 160 atoms", "program": "Our DFT code, after the semilocal runs in VASP 6.6.1, with our own scripts for the search, the relaxations and the size correction", "known_error": "As it's run here, against 18 measured levels of s and p elements on a site (13 in Si or Ge), this method was 0.08 eV off on average, or 9% of the gap (36% at worst), and mostly too high, where guessing mid-gap is 32% off. That passed our mark. The tests of the method as it's run here weren't blind: the calculation, and our rules for which values count, were refined after results on those cases had been seen, though nothing was fitted to them."}, "values": {"host_band_gap_eV": 2.27, "stable_charges": [2, 1, 0], "further_charges_may_be_stable": true, "transition_levels": [{"charges": "+2/+1", "rests_on": "a hydrogen-like model with r²SCAN's band mass", "above_valence_band_eV": 2.26, "below_conduction_band_eV": 0.01, "kind": "shallow donor"}, {"charges": "+1/0", "rests_on": "a hydrogen-like model with r²SCAN's band mass", "above_valence_band_eV": 2.27, "below_conduction_band_eV": 0.0, "kind": "shallow donor"}]}}, "DD-RSH-CAM": {"method": {"name": "DD-RSH-CAM supercell at one k-point, with the atoms relaxed from where r²SCAN left them after a search in PBEsol, and corrected for its size, with r²SCAN's changes of energy in a larger supercell of 160 atoms", "program": "Our DFT code, after the semilocal runs in VASP 6.6.1, with our own scripts for the search, the relaxations and the size correction", "known_error": "As it's run here, against 16 measured levels of s and p elements on a site (13 in Si or Ge), this method was 0.10 eV off on average, or 10% of the gap (42% at worst), and mostly too high, where guessing mid-gap is 31% off. That passed our mark. It gave no value for 2 more. The tests of the method as it's run here weren't blind: the calculation, and our rules for which values count, were refined after results on those cases had been seen, though nothing was fitted to them."}, "values": {"host_band_gap_eV": 2.31, "stable_charges": [2, 1, 0], "further_charges_may_be_stable": true, "transition_levels": [{"charges": "+2/+1", "rests_on": "a hydrogen-like model with r²SCAN's band mass", "above_valence_band_eV": 2.3, "below_conduction_band_eV": 0.01, "kind": "shallow donor"}, {"charges": "+1/0", "rests_on": "a hydrogen-like model with r²SCAN's band mass", "above_valence_band_eV": 2.31, "below_conduction_band_eV": 0.0, "kind": "shallow donor"}]}}}, "formation_energy_from_the_elements_in_mid_gap": {"about": "The guest comes from its element at 0 K, and any atom that it replaces returns to its own, so no compound limits their chemical potentials. The Fermi level is in the middle of HSE06's gap, and each method has its own lowest charge there. The elements have r²SCAN's structures and magnetic orders in each method, but for weak moments and moves worth under 0.05 eV, and any change that r²SCAN found in a larger supercell is added in each. Unless it's noted otherwise, the r²SCAN and rev-vdW-DF2 values are VASP's, shifted by our DFT code's difference from it on single points in r²SCAN. The HSE06 value comes from the same code and supercells as its levels, with no dispersion forces. The rev-vdW-DF2 value comes from single points in VASP on r²SCAN's structures and spins, at each charge within 0.5 eV of the lowest in r²SCAN. HSE06's and rev-vdW-DF2's formation energies haven't been checked against measurements.", "r²SCAN": {"program": "VASP, shifted towards our DFT code", "charge": 2, "energy_eV": 1.17}, "HSE06": {"program": "our DFT code", "charge": 2, "energy_eV": 0.84, "by_charge_with_fermi_level_at_valence_band_top_eV": {"+2": -1.43}}, "rev-vdW-DF2": {"program": "VASP, shifted towards our DFT code", "charge": 2, "energy_eV": 1.25}, "agreement": {"on_the_sign": "they agree", "spread_eV": 0.41, "spread_as_percent_of_the_mean_size": 38}}, "explaining_quantities": {"about": "These are for the first supercell, and the charges that came out stable, except those whose energy is only an estimate. Each functional relaxes from the last one's structure, and stops once it's predicted to gain under 8 meV more (16 in r²SCAN, after its first step), so distances may be a few hundredths of an Å off its own minimum, or still the last one's. One k-point can split bonds that should be equal, by as much as 6% for a soft centre in a narrow gap, and so a splitting of that size doesn't show a real distortion. A guest's move off its site may be false too. Orbitals are Kohn–Sham ones at the supercell's one k-point, which misses the band edges, and count from that functional's own valence-band top with no correction for the cell's charge, so they aren't transition levels. The nearest atoms needn't all be bonded.", "host_band_edges_on_r²SCAN's_structure_with_the_mean_potentials_aligned": {"r²SCAN": {"valence_band_top_eV": 0.0, "conduction_band_bottom_eV": 1.58}, "HSE06": {"valence_band_top_eV": -0.42, "conduction_band_bottom_eV": 1.85}}, "host_static_permittivity_in_r²SCAN_principal_values": [33.6, 38.1, 57.0], "r²SCAN": {"moments_and_shares": "within VASP's atomic spheres", "nearest_atoms_of_the_replaced_atom_Å": {"Ta": [1.95, 2.04, 2.05]}, "by_charge": {"+2": {"nearest_atoms_Å": {"Ta": [2.53, 2.54, 2.76], "N": [2.73, 2.75, 2.91, 2.95, 2.96, 2.97, 3.01, 3.15]}, "guest_off_its_site_Å": 1.08, "largest_move_of_a_host_atom_Å": 0.4, "the_cell's_moment_μB": 0, "highest_filled_orbital": {"eV": -0.24, "percent_on_the_guest": 2}, "lowest_empty_orbital": {"eV": 1.99, "percent_on_the_guest": 1}}}}, "HSE06": {"moments_and_shares": "Hirshfeld's and Voronoi's, in our DFT code", "nearest_atoms_of_the_replaced_atom_Å": {"Ta": [1.95, 2.04, 2.04]}, "by_charge": {"+2": {"nearest_atoms_Å": {"Ta": [2.53, 2.56, 2.76], "N": [2.74, 2.77, 2.89, 2.93, 2.94, 2.96, 2.99]}, "guest_off_its_site_Å": 1.09, "largest_move_of_a_host_atom_Å": 0.41, "the_cell's_moment_μB": 0, "highest_filled_orbital": {"eV": -0.26, "percent_on_the_guest": 2}, "lowest_empty_orbital": {"eV": 2.71, "percent_on_the_guest": 1}}}}, "DD-RSH-CAM": {"moments_and_shares": "Hirshfeld's and Voronoi's, in our DFT code", "nearest_atoms_of_the_replaced_atom_Å": {"Ta": [1.95, 2.04, 2.04]}, "by_charge": {"+2": {"nearest_atoms_Å": {"Ta": [2.54, 2.56, 2.76], "N": [2.74, 2.77, 2.89, 2.93, 2.94, 2.96, 2.99]}, "guest_off_its_site_Å": 1.1, "largest_move_of_a_host_atom_Å": 0.41, "the_cell's_moment_μB": 0, "highest_filled_orbital": {"eV": -0.25, "percent_on_the_guest": 3}, "lowest_empty_orbital": {"eV": 2.75, "percent_on_the_guest": 1}}}}}, "structure": {"host": {"relaxed_in": "r²SCAN", "relaxed_by": "our DFT code", "cell": {"a": 3.872, "b": 10.262, "c": 10.298}, "sites": [["Ta", "4c", 0, 0.1966, 0.25], ["Ta", "8f", 0, 0.1334, 0.56], ["N", "4c", 0, 0.763, 0.25], ["N", "8f", 0, 0.047, 0.1187], ["N", "8f", 0, 0.3079, 0.0741]], "starting_structure": "a measured one from the Crystallography Open Database"}, "defect_in_r²SCAN": {"supercell_vectors_Å": [[0.0, -10.262, 0.0], [0.0, 0.0, 10.298], [-9.681, -5.131, 0.0]], "the_16_nearest_atoms_from_the_guest_by_charge_Å": {"+2": [["Ta", 1.08, 1.89, 1.3], ["Ta", 1.07, -2.05, -1.04], ["N", -0.96, -2.43, -0.8], ["N", 1.21, 0.24, 2.46], ["Ta", 1.01, 1.12, -2.31], ["N", -0.93, 2.51, 1.13], ["N", -2.94, 0.15, -0.29], ["N", 1.03, 2.67, -0.74], ["N", 1.12, -0.82, -2.63], ["N", -0.95, 1.65, -2.33], ["N", 1.03, -2.79, 1.04], ["Ta", -2.88, -1.72, -0.89], ["Ta", -2.87, 1.72, 1.08], ["Ta", 1.05, -1.67, 3.01], ["Ta", -0.9, 3.41, -0.87], ["Ta", -2.86, 1.02, -2.12]]}}}, "notes": {"on all the methods": ["Charges from +2 to 0 were calculated, in a supercell of 80 atoms whose images lie 10.3 Å apart. There, at one mean-value k-point, away from Γ, VASP relaxed 40 defect structures with PBEsol, and then, with r²SCAN, the best at each charge that the defect held. A relaxation stops, often at its first step in the second functional, once it is predicted to gain under 4 meV more in the first or 8 meV in the second (16 after its first step), and that gain is counted. One that runs out of steps may have up to 50 meV left. The size correction (after Kumagai and Oba) uses a static permittivity of 34 to 57 by axis. Of the structures in PBEsol, 4 began from random distortions on the reported site, at a charge of +2. Where PBEsol left other forms near the best there, the lowest few were relaxed in r²SCAN too. That stage found no clearly lower state that is counted. Each of three sites of N had its own search through the charges. The numbers here are for the site N2, on which the defect costs least in r²SCAN, to within 0.05 eV, at a charge of +2.", "No run was made at a negative charge, since the search stops where PBEsol shows no level of the defect's own for more electrons, so such a state isn't ruled out.", "The levels on the other sites are only for information, and are from r²SCAN's energies in the first supercell, counted from HSE06's valence-band top. On N3 it costs 0.95 eV more in mid-gap, and has (+2/0) at 1.85 eV. On N1 it costs 1.21 eV more in mid-gap, and has (+2/+1) shallow, about 0.014 eV from the conduction-band bottom by a hydrogen-like model; (+1/0) shallow, under 0.01 eV from the conduction-band bottom by a hydrogen-like model.", "Only the nearest neighbours are listed, so longer bonds may be left out.", "An element's sites are numbered in the order in which the structure lists them.", "Every value leaves out spin–orbit coupling, which in r²SCAN hardly changes the host's gap.", "The host was relaxed with its symmetry kept. On a coarser k-mesh that both codes took, VASP's gap with the supercell's PAW files differs from our DFT code's in HSE06 by −0.074 eV (−3.2%), and in DD-RSH-CAM by −0.147 eV (−6.4%). The conduction-band bottom is set by our DFT code's gap, so depths below it from VASP's cells would change by as much against VASP's own.", "DD-RSH-CAM's share of exact exchange comes from the electronic permittivity in r²SCAN, and wasn't made self-consistent. Fitted to the screening in the random-phase approximation on r²SCAN's bands, its inverse range is 1.43 Å⁻¹.", "The search can still miss a lower structure. In 91 settled defects of a random sample, twelve further random starting structures at each charge that they held lowered the least energy at some Fermi level by over 0.1 eV in 11, in r²SCAN's first supercell. The median of those falls was 0.4 eV (17% of the gap), and the largest 1.9 eV. Counting unstable charges too, 27 of 424 states fell by over 0.1 eV. This record's values include no such further random structures.", "To scale any error here, 0.1 eV is 4.4% of this crystal's gap in HSE06. The tests and other runs of ours that the methods' notes cite mostly used earlier builds of the programs."], "on r²SCAN": ["Aligned by the mean electrostatic potential, HSE06's valence-band top lies 0.42 eV below r²SCAN's, and its conduction-band bottom 0.26 eV above r²SCAN's, whose gap is 1.58 eV with the supercell's settings. Unless it is said below, a deep level stays put while those edges move, so its depth changes by that edge's shift.", "With r²SCAN, VASP also relaxed the states that are stable or nearly so in a larger supercell, of 160 atoms whose images lie 12.9 Å apart, and corrected them likewise. That changed their energies by −0.10 eV at +2. The results include those changes, while the structures are the first cell's. Any other charge takes the change of the nearest one that was repeated. Counting from the valence-band top, the first cell alone gave (+2/+1) shallow, about 0.014 eV from the conduction-band bottom by a hydrogen-like model; (+1/0) shallow, under 0.01 eV from the conduction-band bottom by a hydrogen-like model. A still larger cell might move the formation energy by up to as much again, either way.", "The level (+2/+1) is shallow: no deeper state of its electron was found by a search that began in PBEsol, and a hydrogen-like model with a calculated band mass of 0.46 free-electron masses binds it by roughly 0.014 eV. The level (+1/0) is shallow: no deeper state of its electron was found by a search that began in PBEsol, and a hydrogen-like model with a calculated band mass of 0.46 free-electron masses binds it by under 0.01 eV.", "At a charge of +2, it has 3 Ta at 2.53 to 2.76 Å and 7 N at 2.73 to 3.01 Å, where N had 3 Ta at 1.95 to 2.05 Å and 4 N at 2.63 to 3.15 Å, and lies 1.1 Å off the site.", "By these energies the crystal can't form from N₂ at 1000 K and 1 bar (−1.03 eV for N), so the growth that needs the least of that gas is taken, whether or not it is the best.", "With the Fermi level less than 0.50 eV above the valence-band top its energy is below zero, so it would form until it had pushed the Fermi level back.", "The supercell's shape and volume were held, and the strain around this Br reaches its images, so the formation energies may be too high or too low.", "The chemical potentials rest on energies at 0 K in r²SCAN, by our DFT code, of the elements, the host and any competing phases, each relaxed within its symmetry and searched for lower magnetic states in small cells. Those phases were picked from lists of known and predicted crystals by earlier calculations and learned potentials' estimates, so one may have been missed. Unmeasured cells that seem to be only the host with a little of the guest weren't counted.", "The potentials depend on a compound of which our lists have no measured structure. If it isn't really so stable, the defect would usually cost less."], "on HSE06": ["Our DFT code then relaxed the perfect cell and two of the defect's structures in HSE06, on the same lattice. The perfect cell's atoms moved by up to 0.01 Å, which gained 0.03 eV, and the defect's structures were given the same moves beforehand. The valence-band top and the gap of 2.27 eV are HSE06's by our DFT code for the crystal's own cell, whose atoms were relaxed likewise, but on a k-mesh and with its symmetry kept. That hardly changed the gap.", "At each structure's end our DFT code searched for a lower electronic state, with the net spin free. The atoms were held in that search, so it can miss a state that is lower only once they have moved. For the states that count it found none more than 0.03 eV lower.", "With r²SCAN, VASP also relaxed the states that are stable or nearly so in a larger supercell, of 160 atoms whose images lie 12.9 Å apart, and corrected them likewise. That changed their energies by −0.10 eV at +2. HSE06 wasn't run in that cell, and its energies at those charges are given the same changes. Any other charge takes the change of the nearest one that was repeated.", "As the Fermi level rises through the gap, the defect's charge goes from +2 to +1, then 0. (+2/+1) is shallow: no deeper state of its electron was found, and a hydrogen-like model with a calculated band mass of 0.46 free-electron masses binds it by roughly 0.014 eV. (+1/0) is shallow: no deeper state of its electron was found, and a hydrogen-like model with a calculated band mass of 0.46 free-electron masses binds it by under 0.01 eV. No negative state was found to be stable in the gap.", "Counting from the valence-band top, the study from r²SCAN's energies, in the same gap, has (+2/+1) shallow, about 0.014 eV from the conduction-band bottom by a hydrogen-like model; (+1/0) shallow, under 0.01 eV from the conduction-band bottom by a hydrogen-like model.", "At a charge of +2, it has 3 Ta at 2.53 to 2.76 Å and 7 N at 2.74 to 2.99 Å, where N had 3 Ta at 1.95 to 2.05 Å and 4 N at 2.61 to 3.15 Å, and lies 1.1 Å off the site.", "The defect's own relaxation in HSE06 gained 0.01 eV at +2 and 0.03 eV at +1.", "A shallow level's depth isn't the hybrid's own, since the model takes the mass and permittivity that the study in r²SCAN used."], "on DD-RSH-CAM": ["Our DFT code then relaxed the perfect cell and two of the defect's structures in DD-RSH-CAM, on the same lattice. The perfect cell's atoms moved by up to 0.01 Å, which gained 0.04 eV, and the defect's structures were given the same moves beforehand. The valence-band top and the gap of 2.31 eV are DD-RSH-CAM's by our DFT code for the crystal's own cell, whose atoms were relaxed likewise, but on a k-mesh and with its symmetry kept. That widened the gap by 0.01 eV. DD-RSH-CAM's share of exact exchange falls from 100% at short range to 11% at long range, which is the inverse of the crystal's electronic permittivity, and is half way between at 0.3 Å. Where a band edge is made of d levels whose shell isn't full, DD-RSH-CAM's gap can be far too wide: by 1 to 3 eV in the monoxides from MnO to NiO (Liu et al., 2020, J. Phys.: Condens. Matter 32, 015502). In our tests it is 0.7 eV too wide in TiO₂, whose shell is empty, and in LiCoO₂, whose cobalt has no moment, it is 6.5 eV where HSE06 gives 4.2.", "At each structure's end our DFT code searched for a lower electronic state, with the net spin free. The atoms were held in that search, so it can miss a state that is lower only once they have moved. For the states that count it found none more than 0.03 eV lower.", "With r²SCAN, VASP also relaxed the states that are stable or nearly so in a larger supercell, of 160 atoms whose images lie 12.9 Å apart, and corrected them likewise. That changed their energies by −0.10 eV at +2. DD-RSH-CAM wasn't run in that cell, and its energies at those charges are given the same changes. Any other charge takes the change of the nearest one that was repeated.", "As the Fermi level rises through the gap, the defect's charge goes from +2 to +1, then 0. (+2/+1) is shallow: no deeper state of its electron was found, and a hydrogen-like model with a calculated band mass of 0.46 free-electron masses binds it by roughly 0.014 eV. (+1/0) is shallow: no deeper state of its electron was found, and a hydrogen-like model with a calculated band mass of 0.46 free-electron masses binds it by under 0.01 eV. No negative state was found to be stable in the gap.", "Counting from the valence-band top, the study from r²SCAN's energies, in HSE06's gap of 2.3 eV, has (+2/+1) shallow, about 0.014 eV from the conduction-band bottom by a hydrogen-like model; (+1/0) shallow, under 0.01 eV from the conduction-band bottom by a hydrogen-like model.", "At a charge of +2, it has 3 Ta at 2.54 to 2.76 Å and 7 N at 2.74 to 2.99 Å, where N had 3 Ta at 1.94 to 2.05 Å and 4 N at 2.61 to 3.15 Å, and lies 1.1 Å off the site.", "The defect's own relaxation in DD-RSH-CAM gained 0.01 eV at +2 and 0.02 eV at +1.", "A shallow level's depth isn't the hybrid's own, since the model takes the mass and permittivity that the study in r²SCAN used."]}, "run_times": ["HSE06 single point, with a search for lower states, in our DFT code (80 atoms): 618 s on 8 vCPUs (AMD EPYC).", "HSE06 relaxation, with a search for lower states, in our DFT code, 3 runs (80 atoms): 414 to 1,839 s each on 8 vCPUs (AMD EPYC, Intel Xeon).", "HSE06 band edges of the host in our DFT code (16 atoms): 33 s on 16 vCPUs (AMD EPYC).", "HSE06 relaxation of the host's own cell in our DFT code (16 atoms): 104 s on 8 vCPUs (AMD EPYC).", "HSE06 band edges of the host in our DFT code (16 atoms): 78 s on 8 vCPUs (AMD EPYC).", "DD-RSH-CAM single point, with a search for lower states, in our DFT code (80 atoms): 937 s on 8 vCPUs (AMD EPYC).", "DD-RSH-CAM relaxation, with a search for lower states, in our DFT code, 3 runs (80 atoms): 778 to 2,540 s each on 8 vCPUs (AMD EPYC, Intel Xeon).", "DD-RSH-CAM band edges of the host in our DFT code (16 atoms): 43 s on 16 vCPUs (AMD EPYC).", "DD-RSH-CAM relaxation of the host's own cell in our DFT code (16 atoms): 138 s on 8 vCPUs (AMD EPYC).", "DD-RSH-CAM band edges of the host in our DFT code (16 atoms): 245 s on 8 vCPUs (Intel Xeon).", "HSE06 single point of a reference in our DFT code, 2 runs (2 to 4 atoms): 8 to 24 s each on 8 vCPUs (AMD EPYC).", "r²SCAN single point, with a search for lower states, in our DFT code, 2 runs (80 atoms): 58 to 103 s each on 8 vCPUs (AMD EPYC).", "r²SCAN single point of a reference in our DFT code, 2 runs (2 to 4 atoms): 3 to 4 s each on 8 vCPUs (AMD EPYC)."]}